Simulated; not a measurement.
{"formula": "KIn3Cr2O8(OH)6", "space_group": "R-3m", "property": "Seebeck coefficient against doping and temperature", "of": {"carriers": "holes"}, "method": {"name": "Boltzmann equation at a constant relaxation time, on r²SCAN's bands with spin–orbit coupling", "program": "The DFT code and BoltzTraP2 26.3.1", "known_error": "In our only tests with gaps over 1 eV in r²SCAN, on three oxides and TiCoSb, whose gaps reach 2.2 eV, it fell short of all 14 measured coefficients, typically by a third."}, "notes": ["BoltzTraP2 interpolated the bands from 32 k-points that symmetry leaves distinct, and misses further points near the edges by about 2 meV.", "Each mass is that of one parabolic band with as many holes and the same conductivity or Seebeck coefficient.", "While one sign of carrier conducts, the coefficient depends on how the relaxation time changes with energy, and not on its length. The second set of values has scattering in proportion to the density of states, which in doped crystals missed measurements by more, nearly always falling short, and sometimes had the wrong sign.", "The highest power factor is sought among the dopings of 10¹⁷ to 10²¹ per cm³ that give the coefficient the carriers' own sign, and leave the Fermi level within 0.5 eV of the gap.", "Doping only moves the Fermi level in the static crystal's bands, which is crude at 10²¹ per cm³. Phonon drag and polarons are left out, and whether the crystal can be so doped or so heated isn't calculated.", "The remaining notes are on the crystal's structure and ground state.", "In a chromate or an alkali metal's vanadate, the gap in r²SCAN can be too wide, as four were by 15 to 23% in our tests."], "caution": "Some of these results are doubtful; see the notes after them.", "structure": {"cell": {"a": 7.824, "c": 17.673}, "sites": [["K", "3a", 0, 0, 0], ["In", "9d", 0.5, 0, 0.5], ["Cr", "6c", 0, 0, 0.3169], ["O", "6c", 0, 0, 0.4087], ["O", "18h", 0.1139, 0.8861, 0.7157], ["O", "18h", 0.127, 0.873, 0.1327], ["H", "18h", 0.1385, 0.8615, 0.5519]], "relaxed_in": "r²SCAN", "starting_structure": "a calculated one from the Materials Cloud three-dimensional crystals database, as copied in the data set Massive Atomic Diversity"}, "values": {"net_doping_per_cm3": [1e+18, 1e+19, 1e+20, 1e+21], "seebeck_coefficient_microvolt_per_K": {"300 K": [580, 382, 188, 25], "600 K": [652, 454, 257, 84], "900 K": [714, 516, 319, 138]}, "seebeck_coefficient_with_scattering_by_density_of_states_microvolt_per_K": {"300 K": [538, 342, 157, -28], "600 K": [612, 414, 217, 22], "900 K": [665, 466, 268, 73]}, "seebeck_coefficient_by_axis_microvolt_per_K": {"a": {"300 K": [581, 383, 188, 22], "600 K": [650, 452, 255, 78], "900 K": [710, 511, 314, 131]}, "c": {"300 K": [530, 333, 143, 214], "600 K": [742, 546, 365, 246], "900 K": [845, 647, 452, 268]}}, "conductivity_over_relaxation_time_1e18_per_ohm_m_s": {"300 K": [0.023, 0.23, 2.3, 13], "600 K": [0.017, 0.17, 1.6, 9.8], "900 K": [0.0098, 0.098, 0.94, 6.8]}, "conductivity_over_relaxation_time_by_axis_1e18_per_ohm_m_s": {"a": {"300 K": [0.034, 0.34, 3.4, 19], "600 K": [0.025, 0.24, 2.3, 14], "900 K": [0.014, 0.14, 1.4, 9.7]}, "c": {"300 K": [0.0012, 0.012, 0.094, 0.65], "600 K": [0.00089, 0.0089, 0.086, 0.96], "900 K": [0.00092, 0.0092, 0.092, 0.95]}}, "fermi_level_below_the_valence_band_top_eV": {"300 K": [-0.11, -0.05, 0.02, 0.16], "600 K": [-0.29, -0.17, -0.04, 0.12], "900 K": [-0.5, -0.32, -0.14, 0.06]}, "conductivity_mass_in_electron_masses": {"300 K": [1.2, 1.2, 1.2, 2.1], "600 K": [1.7, 1.7, 1.8, 2.9], "900 K": [2.9, 2.9, 3.0, 4.2]}, "seebeck_mass_in_electron_masses": {"300 K": [2.0, 1.9, 1.9, 0.85], "600 K": [1.7, 1.7, 1.7, 1.5], "900 K": [1.8, 1.8, 1.8, 1.8]}, "highest_power_factor_over_relaxation_time_1e10_W_per_m_K2_s": {"300 K": 8.2, "600 K": 12, "900 K": 14}, "doping_at_that_power_factor_per_cm3": {"300 K": 1e+20, "600 K": 2e+20, "900 K": 5e+20}, "seebeck_coefficient_at_that_power_factor_microvolt_per_K": {"300 K": 169, "600 K": 184, "900 K": 188}, "gap_of_these_bands_eV": 2.93}, "ground_state": {"method": "r²SCAN", "program": "dft", "energy_above_hull_meV_per_atom": 0, "magnetic_order": "none"}, "notes_on_the_results": {"notes": ["The bands have a gap of 2.93 eV, against a gap of 2.94 eV without spin–orbit coupling.", "Within 0.3 eV of their top, the valence bands have maxima at Γ (one valley) and at the zone-boundary point k = (0, 0, 1.5) (one valley, 0.21 eV lower). Here k is in the reciprocal axes of the conventional cell. Valleys with a barrier of under 15 meV between them count as one.", "The values without an axis are for grains of all orientations side by side. It can conduct under 5% as well along c as it does at best, so the coefficient there is of little use."]}, "run_times": {"this_property": ["r²SCAN+SOC single point with band energies, 2 runs (26 atoms, 3×3×3 k-mesh): 13 s (bands at 19 k-points) and 27 s (bands at 41 k-points) on 16 vCPUs.", "BoltzTraP2, band interpolation and Boltzmann transport (26 atoms, 18 bands, 32 irreducible k-points): 5 s on 4 vCPUs (Intel Xeon).", "BoltzTraP2, band interpolation and search for valleys (26 atoms, 18 bands, 32 irreducible k-points): 2 s on 4 vCPUs (Intel Xeon).", "Together these used 11 vCPU-minutes."]}}